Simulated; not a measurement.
{"fragment": "SiH3", "formula": "SiH3", "face": "CoSi(100)", "about": "Part of a network of reactions for the thermal atomic layer deposition of CoSi on itself. The slab was cut from the crystal at rev-vdW-DF2's lattice (a = 4.419 Å), and is 7.5 Å thick, with its lowest 50% of atoms held and Co and Si outermost. In rev-vdW-DF2 it had the lowest surface energy, by only 1 to 3%, of 29 endings of 6 low-index faces that aren't polar, each in its smallest cell, at chemical potentials midway between those of the film's equilibria with its two neighbouring solids. In rev-vdW-DF2's tests of this slab with Cl, CO and an adatom, a finer k-mesh than the energies' moved an energy of adsorption by up to 0.008 eV (0.5%), a wider cell (where the site was the same) by 0.005 eV (0.3%), and more held layers by 0.01 eV (0.7%), where the percentages are of those energies' mean size. The clean slab has no moment in rev-vdW-DF2, but r²SCAN+rVV10 has a magnetic state that is 20 meV an atom lower, which isn't used.", "method": "Plane-wave PAW DFT. rev-vdW-DF2 made the structures and vibrations, from starts that learned potentials proposed, and r²SCAN+rVV10, optB88-vdW and RPBE are single points on those structures. optB88-vdW is close kin to rev-vdW-DF2, so their agreement shows little, and RPBE has no dispersion, so it binds large fragments too weakly. A star marks what is adsorbed. Each fragment is alone in its cell on a clean face, where a film that grows is crowded and rough. Energies are electronic, with no zero-point energy unless they say so. The slab is Co48Si48, with its lowest 48 atoms held, in a cell of 1.17 nm² by 22.5 Å, with a dipole correction. Its k-mesh is 2×2 shifted for structures and 3×3 for energies, which are extrapolated from a Gaussian smearing of 0.2 eV. Each energy had a search for lower electronic states. rev-vdW-DF2's also tested for a magnet, and the other methods have spin only where it found one. Free molecules and solids were relaxed in rev-vdW-DF2 too, in cells and meshes of their own, and each method has one cutoff for them and the slab. Atoms count as bonded within 1.22 times the sum of their covalent radii plus 0.1 Å, and hollows of different stacking aren't told apart. Wavenumbers are with the slab held still, so by the reduced mass the stretch of a bond to one of its atoms is too low, by up to about half where that atom is much the lighter.", "search": "The learned potential PET-MAD relaxed 32 starts, which were made by docking it at random sites. It then tried 16 changes to the lowest. Another learned potential relaxed 96 more starts. DFT relaxed 5 of the proposed structures.", "known_errors": ["Against 9 binding energies of H, O and small molecules on Ru, Rh and Ir, derived from measurements, the mean absolute error was 0.33 eV (29% of the mean size) in rev-vdW-DF2, 0.49 (43%) in r²SCAN+rVV10, 0.33 (29%) in optB88-vdW and 0.29 (25%) in RPBE. In rev-vdW-DF2, all of them were too strong. RPBE's error is mostly that of NH₃ and two alkanes, which it binds too weakly or not at all. In rev-vdW-DF2, 7 differences between them of over 0.2 eV (0.61 on average) were 25% off, and 100% had the right sign. So rev-vdW-DF2 missed our pass mark (0.2 eV and 25%, with differences under 50% off and 85% right in sign). Trends between faces are barely tested. No measured case had a halogen, a precursor or a large ligand, or was on Mo or a compound.", "A random 75 early fragments were searched again, about three times as hard and from another seed. In rev-vdW-DF2 that found a state over 0.1 eV lower (3% of a mean formation energy) in 6 of them, by at most 0.8 eV. The larger ones among them had had about 50 to 65 starts on PET-MAD, where later ones have 112."], "formation_energy_eV": {"reaction": "SiH4(g) → SiH3* + 0.5 H2(g)", "rev-vdW-DF2": -1.21, "r²SCAN+rVV10": -1.45, "optB88-vdW": -1.03, "RPBE": -0.65, "range": "0.80 eV, 74% of their mean size (0.42 eV without RPBE)", "signs": "agree"}, "in_rev-vdW-DF2": {"bonded": "Si to 2 Co and 2 Si; H to 1 Co", "bonds_to_the_slab_Å": {"Si1–Co(s)": [2.27, 2.37], "Si1–Si(s)": [2.77, 2.83], "H4–Co(s)": [1.58]}, "own_bonds_Å": {"Si1–H2": 1.51, "Si1–H3": 1.5, "Si1–H4": 1.74}, "bader_charge_e": 0.06, "bader_charges_e": {"Si1": 1.77, "H2": -0.64, "H3": -0.65, "H4": -0.42}, "work_function_eV": {"clean": 4.79, "with_it": 4.77}, "d_band_centre_of_the_bonded_atoms_when_clean_eV": -1.2, "largest_move_of_a_slab_atom_Å": 0.13, "wavenumbers_cm-1": "128 182 305 421 495 603 617 924 966 1643 2029 2101", "poses_and_their_eV_above_it_on_the_structures_mesh": [["Si to 2 Co and 2 Si; H to 1 Co", 0.0], ["Si to 2 Co and 2 Si; H to 1 Co", 0.05], ["Si to 1 Co and 1 Si; H to 1 Co", 0.08], ["Si to 3 Co and 2 Si; H to 1 Co (×2)", 0.14], ["Si to 1 Co and 1 Si; H to 1 Co", 0.16]], "structure_Å": "Si1 0.00 0.00 1.46; H2 0.39 1.29 2.13; H3 0.30 -1.07 2.47; H4 -1.72 0.20 1.61; Co(s) 0.71 -0.48 -0.75; Si(s) -0.35 1.75 -0.74; Si(s) -0.87 -2.14 -0.06; Co(s) -1.77 0.05 0.03"}, "run_times": ["a search for a fragment's poses with the learned potential PET-MAD (100 atoms): 205 s on 16 vCPUs (AMD EPYC).", "relaxations with a learned potential, and not DFT (100 atoms): 4 s on one shared H100.", "rev-vdW-DF2 relaxation of a slab, 6 runs (96 to 100 atoms): 26 to 98 s each on 16 vCPUs (AMD EPYC, Intel Xeon).", "rev-vdW-DF2 single point on a slab, with a search for lower electronic states, 3 runs (96 to 100 atoms): 20 to 524 s each on 16 vCPUs (AMD EPYC).", "r²SCAN+rVV10 single point on a slab, with a search for lower electronic states, 2 runs (96 to 100 atoms): 140 to 201 s each on 16 vCPUs (AMD EPYC).", "optB88-vdW single point on a slab, with a search for lower electronic states, 2 runs (96 to 100 atoms): 38 to 56 s each on 16 vCPUs (AMD EPYC).", "RPBE single point on a slab, with a search for lower electronic states, 2 runs (96 to 100 atoms): 33 to 52 s each on 16 vCPUs (AMD EPYC).", "rev-vdW-DF2 force constants of an adsorbate by finite differences in the DFT code (100 atoms): 424 s on 16 vCPUs (AMD EPYC)."]}